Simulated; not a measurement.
{"material": "Pa-3 CoS₂(100) on Fm-3m ThN(100)", "family": "joints between two conductors", "design": {"substrate": "ThN", "film": "CoS2", "fit": 1}, "method": "One abrupt interface between two stoichiometric slabs in vacuum, at 0 K, with the film strained to the substrate. Indices are on the axes of each space group's standard setting. Each crystal was relaxed beforehand in r²SCAN+rVV10 in VASP. The learned potential PET-MAD ranked its faces and endings, and with D3 chose the arrangement, and but for magnetic metals and some other magnets set the film's thinning and inner displacements and each slab's far face, which DFT holds as they are. r²SCAN+rVV10 in our DFT code (PAW, 480 eV, dipole correction) relaxed up to 6 Å on each side of the interface, and the same atoms of each slab alone, for up to three pairs of endings. The values are those of the pair with the highest work of separation less the cost of its two cuts, which is the potential's less what the bare slabs gain in DFT.", "check_against_measurements": {"summary": "The works were compared with published values for 30 pairs. The 6 pairs of solid elements, whose values rest on estimated surface energies, were 0.27 J/m² off (root mean square), but the 24 of a metal on a carbide, nitride or boride, mostly measured as liquid drops and then raised by 28% (the median by which the solid metals' calculated surface energies exceed their liquids' measured surface tensions), were 1.3 J/m² too high on average, and their differences hardly beat predicting none (1.15 against 1.26 J/m²). The work functions of 41 faces, nearly all of elements, were 0.31 eV off, and 0.11 eV too low on average. Works between other compounds, and the distance, are unchecked. About a fifth of the library was added after this comparison: most of its magnets, ordered alloys and semimetals, every crystal of over 24 atoms, and those with Pr, Nd or a noble gas.", "properties": {"work of separation": {"bar": "missed, with an error in a change of 1.18 J/m², against a bar of 0.45 and 1.44 for predicting no change", "least_change_taken_as_resolved": "1.45 J/m²"}, "contact potential": {"bar": "missed, with an error in a change of 0.41 eV, against a bar of 0.30 and 0.82 for predicting no change", "least_change_taken_as_resolved": "0.45 eV"}}}, "warnings": ["r²SCAN often makes a magnetic metal's moments too large, as it may CoS₂'s.", "Nothing tests how far the two crystals would react in time, or whether this interface could be grown. Other faces, endings or oxygen contents can give very different values."], "caution": "Some of these results are doubtful; see the notes after them.", "substrate": {"formula": "ThN", "space_group": "Fm-3m", "lattice_lengths_A": [5.16, 5.16, 5.16], "face": "(100)", "cells_in_the_ending": 1, "outer_planes_before_relaxing": "ThN, ThN at 2.6 Å", "on_the_relaxed_bare_face": "each element's outermost atom lies at a depth of 0.0 Å for N and 0.1 Å for Th", "bare_work_function_eV": 2.27}, "film": {"formula": "CoS2", "space_group": "Pa-3", "lattice_lengths_A": [5.504, 5.504, 5.504], "face": "(100)", "cells_in_the_ending": 1, "outer_planes_before_relaxing": "S₂, Co₂ at 0.6 Å, S₂ at 1.2 Å, S₂ at 2.8 Å", "on_the_relaxed_bare_face": "each element's outermost atom lies at a depth of 0.0 Å for S and 0.7 Å for Co", "note": "The lattice lengths are the unstrained crystal's, and the bare levels the strained film's.", "bare_work_function_eV": 5.08}, "fit": "2 cells of CoS₂(100) on 5 of ThN(100), with [01-1] along [01-3], in 66.6 Å² and 110 atoms; the film is strained by +4.8% and +4.8% in the plane and −5.3% along its normal", "values": {"work_of_separation_J_per_m2": 2.4, "shortest_distance_across_A": 2.76, "contact_potential_eV": 2.81}, "standard_errors": {}, "definitions": {"work_of_separation_J_per_m2": "The energy to part the interface into two relaxed slabs, with the film still strained.", "shortest_distance_across_A": "The shortest distance between an atom of the substrate and one of the film.", "contact_potential_eV": "The film's work function less the substrate's, on the bare faces that join."}, "search": ["the learned potential PET-MAD, with D3's dispersion, relaxed 32 placings, and has a work of separation of 2.17 J/m² for this one", "ThN ends, before relaxing and in one cell of its face, in ThN, ThN at 2.6 Å", "CoS₂ ends, before relaxing and in one cell of its face, in S₂, Co₂ at 0.6 Å, S₂ at 1.2 Å, S₂ at 2.8 Å", "the potential has no spin, and was given Ni in place of Co", "in the search, magnetic CoS₂ kept its bulk's structure throughout"], "other_endings": [], "bonding": "shortest distance across 2.76 Å (S–Th, the film's atom first); contacts within 1.17 times their covalent radii and 0.7 Å of both atoms' shortest: S–Th 21.0 per nm² at 2.76–3.36 Å, Co–Th 6.0 per nm² at 3.04–3.51 Å", "magnetism": ["bulk CoS₂ is ferromagnetic, with 1.0 µB on Co and 1.0 µB for each formula unit, which came lowest from 6 collinear starts in VASP's r²SCAN before it was relaxed, by 59 meV for each magnetic atom; longer and non-collinear orders weren't tried, and the real crystal's may differ", "in our DFT code's spheres, which differ from VASP's, its magnetic atoms nearest the interface have 0.3 to 1.3 µB on Co, against 1.2 µB on Co at the bare face; inside the slab they have 0.9 to 1.1 µB on Co", "with spins started as in the bulk, the joined cell has 22.6 µB, and its parts 20.0"], "moments_of_the_structures_atoms_bohr_magnetons": [0.01, 0.0, 0.0, 0.0, -0.0, 0.0, -0.0, 0.0, 0.0, 0.01, 0.01, 0.0, 0.0, 0.0, -0.0, 0.0, 0.0, 0.0, -0.0, 0.01, 0.01, 0.0, 0.0, 0.0, -0.0, 0.0, -0.0, 0.0, -0.0, 0.01, 0.01, 0.0, 0.0, 0.0, -0.0, 0.0, -0.0, 0.0, 0.01, 0.0, 0.01, 0.0, 0.0, 0.0, -0.0, 0.0, 0.0, 0.0, -0.0, 0.02, -0.07, -0.06, 1.2, 1.19, -0.05, -0.05, -0.0, 0.0, 0.91, 0.94, -0.02, -0.02, -0.03, -0.02, 1.06, 0.95, -0.01, -0.0, -0.03, -0.04, 1.36, 1.41, -0.0, 0.0, 0.03, 0.11, 0.27, 1.23, 0.02, 0.15, -0.07, -0.06, 1.2, 1.2, -0.05, -0.05, -0.01, -0.01, 0.92, 0.94, -0.03, -0.03, -0.03, -0.03, 0.91, 1.04, -0.0, -0.02, -0.04, -0.04, 1.17, 1.34, 0.01, -0.02, 0.01, 0.13, 1.34, 1.22, 0.0, 0.02], "structure": {"cell_A": [[3.649, 7.298, 0.0], [-7.298, 3.649, 0.0], [0.0, 0.0, 38.4]], "symbols": "Th N Th N Th N Th N Th N Th N Th N Th N Th N Th N Th N Th N Th N Th N Th N Th N Th N Th N Th N Th N Th N Th N Th N Th N Th N S S Co Co S S S S Co Co S S S S Co Co S S S S Co Co S S S S Co Co S S S S Co Co S S S S Co Co S S S S Co Co S S S S Co Co S S S S Co Co S S", "substrate_atoms": 50, "positions_from_the_learned_potential_A": [[-3.65, 3.65, 7.15], [-1.82, 5.48, 7.22], [-1.82, 5.47, 9.67], [-3.65, 3.65, 9.53], [-3.65, 3.65, 12.18], [-1.82, 5.47, 12.18], [-1.84, 5.47, 14.7], [-3.64, 3.64, 14.87], [-3.64, 3.64, 17.47], [-1.89, 5.63, 17.03], [-3.65, 7.29, 7.15], [-1.82, 9.13, 7.22], [-1.82, 9.12, 9.67], [-3.65, 7.3, 9.53], [-3.65, 7.3, 12.18], [-1.82, 9.12, 12.18], [-1.81, 9.13, 14.7], [-3.65, 7.31, 14.82], [-3.65, 7.34, 17.38], [-1.86, 9.11, 17.0], [-3.65, 10.94, 7.15], [-5.47, 5.48, 7.22], [-5.47, 5.47, 9.67], [-7.29, 3.65, 9.53], [0.0, 0.0, 12.18], [-5.47, 5.47, 12.18], [-5.46, 5.47, 14.7], [-0.0, 0.01, 14.83], [0.01, 0.05, 17.35], [-5.45, 5.33, 17.03], [0.0, 3.65, 7.15], [1.83, 5.48, 7.22], [1.83, 5.47, 9.67], [0.0, 3.65, 9.53], [0.0, 3.65, 12.18], [1.82, 5.47, 12.18], [1.83, 5.47, 14.69], [0.0, 3.65, 14.83], [0.02, 3.64, 17.36], [1.78, 5.53, 17.04], [0.0, 7.29, 7.15], [-1.82, 1.83, 7.22], [-1.82, 1.82, 9.67], [0.0, 7.3, 9.53], [0.0, 7.3, 12.18], [-1.82, 1.82, 12.18], [-1.84, 1.83, 14.7], [0.0, 7.3, 14.84], [-0.01, 7.22, 17.37], [-1.77, 1.82, 17.04], [-0.88, 7.23, 31.25], [-3.11, 4.78, 31.25], [0.43, 5.29, 30.67], [-3.22, 7.12, 30.67], [-5.56, 7.01, 30.1], [-3.33, 9.45, 30.1], [-2.42, 6.72, 28.64], [-4.64, 4.27, 28.64], [-4.13, 9.85, 28.07], [-5.96, 6.21, 28.07], [-4.02, 7.52, 27.5], [-1.8, 9.97, 27.5], [-0.88, 7.23, 26.03], [-3.11, 4.78, 26.03], [0.43, 5.29, 25.46], [-3.22, 7.12, 25.46], [-5.56, 7.01, 24.89], [-3.33, 9.45, 24.89], [-2.42, 6.72, 23.43], [-4.64, 4.27, 23.43], [-4.13, 9.85, 22.86], [-5.96, 6.21, 22.86], [-4.02, 7.52, 22.28], [-1.8, 9.97, 22.28], [-0.88, 7.23, 20.82], [-3.11, 4.78, 20.82], [0.43, 5.29, 20.25], [-3.22, 7.12, 20.25], [-5.56, 7.01, 19.68], [-3.33, 9.45, 19.68], [-6.36, 5.4, 31.25], [2.37, 6.61, 31.25], [-5.04, 3.47, 30.67], [-1.4, 1.64, 30.67], [-0.08, 8.83, 30.1], [-1.51, 3.98, 30.1], [-0.6, 1.24, 28.64], [0.83, 6.09, 28.64], [-2.31, 4.38, 28.07], [-0.48, 8.03, 28.07], [-2.2, 2.04, 27.5], [0.03, 4.49, 27.5], [-6.36, 5.4, 26.03], [2.37, 6.61, 26.03], [-5.04, 3.47, 25.46], [-1.4, 1.64, 25.46], [-0.08, 8.83, 24.89], [-1.51, 3.98, 24.89], [-0.6, 1.24, 23.43], [0.83, 6.09, 23.43], [-2.31, 4.38, 22.86], [-0.48, 8.03, 22.86], [-2.2, 2.04, 22.28], [0.03, 4.49, 22.28], [-6.36, 5.4, 20.82], [2.37, 6.61, 20.82], [-5.04, 3.47, 20.25], [-1.4, 1.64, 20.25], [-0.08, 8.83, 19.68], [-1.51, 3.98, 19.68]], "relaxed_positions_A": [[-3.65, 3.65, 7.15], [-1.82, 5.48, 7.22], [-1.82, 5.47, 9.67], [-3.65, 3.65, 9.53], [-3.65, 3.65, 12.18], [-1.82, 5.47, 12.18], [-1.76, 5.47, 14.76], [-3.59, 3.64, 14.92], [-3.51, 3.72, 17.49], [-1.84, 5.6, 17.04], [-3.65, 7.29, 7.15], [-1.82, 9.13, 7.22], [-1.82, 9.12, 9.67], [-3.65, 7.3, 9.53], [-3.65, 7.3, 12.18], [-1.82, 9.12, 12.18], [-1.78, 9.11, 14.77], [-3.6, 7.28, 14.76], [-3.54, 7.31, 17.64], [-1.88, 9.02, 17.04], [-3.65, 10.94, 7.15], [-5.47, 5.48, 7.22], [-5.47, 5.47, 9.67], [-7.29, 3.65, 9.53], [0.0, 0.0, 12.18], [-5.47, 5.47, 12.18], [-5.42, 5.44, 14.77], [0.05, -0.03, 14.87], [0.02, -0.09, 17.62], [-5.28, 5.4, 17.09], [0.0, 3.65, 7.15], [1.83, 5.48, 7.22], [1.83, 5.47, 9.67], [0.0, 3.65, 9.53], [0.0, 3.65, 12.18], [1.82, 5.47, 12.18], [1.87, 5.47, 14.77], [0.07, 3.62, 14.93], [0.14, 3.55, 17.48], [1.96, 5.39, 17.06], [0.0, 7.29, 7.15], [-1.82, 1.83, 7.22], [-1.82, 1.82, 9.67], [0.0, 7.3, 9.53], [0.0, 7.3, 12.18], [-1.82, 1.82, 12.18], [-1.78, 1.8, 14.78], [0.05, 7.29, 14.85], [0.03, 7.31, 17.66], [-1.67, 1.65, 17.08], [-1.06, 7.32, 31.68], [-3.29, 4.87, 31.68], [0.25, 5.38, 31.11], [-3.4, 7.21, 31.11], [-5.74, 7.09, 30.54], [-3.51, 9.54, 30.54], [-2.6, 6.81, 29.08], [-4.82, 4.36, 29.08], [-4.31, 9.94, 28.51], [-6.14, 6.29, 28.51], [-4.2, 7.61, 27.93], [-1.98, 10.05, 27.93], [-1.06, 7.32, 26.47], [-3.29, 4.87, 26.47], [0.25, 5.38, 25.9], [-3.4, 7.21, 25.9], [-5.74, 7.09, 25.33], [-3.51, 9.54, 25.33], [-2.62, 6.83, 23.75], [-4.86, 4.32, 23.81], [-4.26, 9.9, 23.24], [-6.14, 6.35, 23.27], [-4.27, 7.64, 22.7], [-1.99, 10.02, 22.63], [-1.45, 6.78, 20.07], [-3.65, 4.87, 21.24], [0.08, 5.17, 20.28], [-3.53, 6.97, 20.66], [-5.65, 7.16, 19.88], [-3.28, 9.19, 19.92], [-6.54, 5.49, 31.68], [2.19, 6.69, 31.68], [-5.22, 3.56, 31.11], [-1.58, 1.73, 31.11], [-0.26, 8.92, 30.54], [-1.69, 4.07, 30.54], [-0.77, 1.33, 29.08], [0.65, 6.18, 29.08], [-2.49, 4.47, 28.51], [-0.66, 8.12, 28.51], [-2.38, 2.13, 27.93], [-0.15, 4.58, 27.93], [-6.54, 5.49, 26.47], [2.19, 6.69, 26.47], [-5.22, 3.56, 25.9], [-1.58, 1.73, 25.9], [-0.26, 8.92, 25.33], [-1.69, 4.07, 25.33], [-0.78, 1.32, 23.69], [0.62, 6.17, 23.64], [-2.55, 4.44, 23.16], [-0.64, 8.16, 23.22], [-2.37, 2.05, 22.53], [-0.22, 4.57, 22.52], [-6.73, 5.16, 20.12], [1.69, 6.81, 20.03], [-5.31, 3.45, 20.52], [-1.68, 1.72, 20.32], [-0.15, 9.34, 19.67], [-1.56, 3.82, 19.66]], "largest_force_eV_per_A": 0.055}, "notes_on_the_results": {"warnings": ["Of CoS₂'s 20 moments, 1 collapsed in the joined cell. No other order was tried, and the values belong to those states.", "The joined cell has rearranged, moving an atom of S in CoS₂ by 1.4 Å, and another search could end elsewhere.", "The crystals have begun to react or mix, and the values include that. These atoms have lost at least half of their shortest bonds to their own crystal, and are bonded to the other: 1 S of CoS₂ (from Co to Th)."]}, "run_times": ["structure search with the learned potential PET-MAD and D3 (110 atoms): 159 s on 16 vCPUs (AMD EPYC).", "r²SCAN+rVV10 relaxation of a slab in our DFT code, 4 runs (50 to 110 atoms): 264 to 3,937 s each on 16 vCPUs (AMD EPYC).", "r²SCAN+rVV10 single point of a slab in our DFT code, 2 runs (50 to 110 atoms): 171 to 7,228 s each on 16 vCPUs (AMD EPYC, Intel Xeon).", "r²SCAN+rVV10 relaxation of a slab in our DFT code (60 atoms): 93 s on 16 vCPUs (AMD EPYC).", "r²SCAN+rVV10 single point of a slab in our DFT code (60 atoms): 87 s on 16 vCPUs (AMD EPYC)."]}